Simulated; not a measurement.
{"formula": "Ba2Mg3F10", "space_group": "C2/m", "property": "point defect", "of": {"defect": "S on F's site", "site": ["F", "4i", 0.3664, 0, 0.2566]}, "method": {"name": "HSE06 supercell at one k-point, with the atoms held where r²SCAN left them after a search in PBEsol, and corrected for its size", "program": "VASP 6.6.1, with our DFT code for the band gap and the permittivities, and pydefect 0.10.1 for the correction", "known_error": "Only two deep acceptors' levels were checked, which were 0.06 and 0.13 eV deeper than measured."}, "notes": ["The remaining notes are on the crystal's structure and ground state.", "The gap of a halide in r²SCAN is typically 25 to 35% too narrow, by our tests."], "caution": "Some of these results are doubtful; see the notes after them.", "values": {"host_band_gap_eV": 9.49, "stable_charges": [3, 2, 1, 0, -1], "further_charges_may_be_stable": true, "transition_levels": [{"charges": "+3/+2", "above_valence_band_eV": 2.23, "below_conduction_band_eV": 7.26}, {"charges": "+2/+1", "above_valence_band_eV": 2.57, "below_conduction_band_eV": 6.91}, {"charges": "+1/0", "above_valence_band_eV": 3.31, "below_conduction_band_eV": 6.17}, {"charges": "0/-1", "above_valence_band_eV": 4.55, "below_conduction_band_eV": 4.94}]}, "structure": {"cell": {"a": 18.487, "b": 5.931, "c": 7.783, "beta": 112}, "sites": [["Ba", "4i", 0.1143, 0, 0.7203], ["Ba", "4i", 0.2172, 0, 0.3154], ["Mg", "4g", 0, 0.2465, 0], ["Mg", "4i", 0.3227, 0, 0.984], ["Mg", "4i", 0.4262, 0, 0.5456], ["F", "4e", 0.25, 0.25, 0], ["F", "4h", 0, 0.2805, 0.5], ["F", "4i", 0.0168, 0, 0.1801], ["F", "4i", 0.2634, 0, 0.7195], ["F", "4i", 0.3664, 0, 0.2566], ["F", "4i", 0.4781, 0, 0.8179], ["F", "8j", 0.1107, 0.2473, 0.0263], ["F", "8j", 0.148, 0.262, 0.4736]], "relaxed_in": "r²SCAN", "starting_structure": "a calculated one from the Materials Project"}, "ground_state": {"method": "r²SCAN", "program": "our DFT code", "energy_above_hull_meV_per_atom": 0, "magnetic_order": "none"}, "notes_on_the_results": {"notes": ["Charges from +3 to −1 were calculated, in a supercell of 60 atoms whose images lie 9.7 Å apart. There, at one mean-value k-point, away from Γ, VASP relaxed 17 defect structures with PBEsol, and then, with r²SCAN, the best at each charge that the defect held. A relaxation stops, often at its first step in the second functional, once it is predicted to gain under 4 meV more in the first or 8 meV in the second, and that gain is counted. One that runs out of steps may have up to 50 meV left. The size correction (after Kumagai and Oba) uses a static permittivity of 8.7 to 11.4 by axis. Of three sites it is on the one that is lowest at a charge of −1, by 0.05 and 0.42 eV in PBEsol. Its other charges were started only there, and on another site its levels may differ. Of the eight sites that F has, only three were calculated.", "VASP then ran HSE06 on five of the defect's structures and on the perfect cell, with the atoms held. Those are the states that were stable in r²SCAN or might become so, and the hybrid hasn't tested any other charge. The valence-band top is the perfect cell's highest level, moved by r²SCAN's step from its k-point to the true top, and the gap of 9.5 eV is HSE06's by our DFT code.", "As the Fermi level rises through the gap, the defect's charge goes from +3 to +2, then +1, then 0, then −1. (+3/+2) lies 2.23 eV above the valence-band top and 7.26 eV below the conduction-band bottom. (+2/+1) lies 2.57 eV above the valence-band top and 6.91 eV below the conduction-band bottom. (+1/0) lies 3.31 eV above the valence-band top and 6.17 eV below the conduction-band bottom. (0/−1) lies 4.55 eV above the valence-band top and 4.94 eV below the conduction-band bottom.", "Counting from the valence-band top, the study from r²SCAN's energies, in the same gap, has (+3/+2) at 2.03 eV; (+2/+1) at 2.59 eV; (+1/0) at 3.17 eV; (0/−1) at 4.64 eV.", "At a charge of −1, it has 2 Mg at 2.27 to 2.36 Å and 3 Ba at 2.96 to 2.99 Å, where F had 2 Mg at 1.97 to 2.10 Å and 3 Ba at 2.98 Å. At a charge of 0, with one unpaired electron and 82% of the atoms' spin on one S, it has 2 Mg at 2.32 to 2.41 Å, 1 F at 2.82 Å and 3 Ba at 3.05 to 3.19 Å, where F had 2 Mg at 1.97 to 2.10 Å, 1 F at 2.63 Å and 3 Ba at 2.98 Å. At a charge of +1, it has 1 F at 1.87 Å, where F had 2 Mg at 1.97 to 2.10 Å (of which 2 Mg are now 2.37 to 2.44 Å away), and one F atom has moved 0.8 Å towards the defect's site. At a charge of +2, with one unpaired electron and 69% of the atoms' spin on one S, it has 1 F at 1.74 Å, where F had 2 Mg at 1.97 to 2.10 Å (of which 2 Mg are now 2.75 to 2.85 Å away), and lies 0.9 Å off the site, and one Mg atom has moved 0.8 Å away from the defect's site. At a charge of +3, it has 3 F at 1.73 to 2.09 Å, where F had 2 Mg at 1.97 to 2.10 Å (of which 2 Mg are now 2.70 to 2.86 Å away), and lies 1.0 Å off the site, and 2 F atoms have moved 0.9 to 1.0 Å towards the defect's site.", "No charge more positive than +3 was calculated, though it may reach one, so a level may be missing. Only the nearest neighbours are listed, so longer bonds may be left out.", "In the study in r²SCAN, the last hole at a charge of +3 is bound hardly more deeply, if at all, than one that traps itself in the perfect crystal, which gains 1.97 eV with its self-interaction avoided. So it may belong or pass to the host, and that charge may not be stable. HSE06 often makes so wide a gap too narrow, by a few tenths of an eV or, in the widest, by over 2 eV, so levels may lie further from one edge or both than is given, and one just inside the true gap may be missed."]}, "run_times": {"this_property": ["Our DFT code, r²SCAN single point (30 atoms, 24 k-points): 8 s on 16 vCPUs (Intel Xeon).", "Our DFT code, HSE06 single point with band energies (30 atoms, 16 k-points, bands at 1 k-point): 2.1 min on 16 vCPUs (AMD EPYC).", "Our DFT code, r²SCAN single point with band energies (30 atoms, 48 k-points, bands at 4 k-points): 13 s on 16 vCPUs (AMD EPYC).", "Our DFT code, r²SCAN DFPT Γ-point phonons, permittivity and Born charges with their ground state (30 atoms, 24 k-points, further k-points of its own for the field's response): 5 s on one H100 GPU.", "pydefect, finite-size charge corrections, 22 runs: 2 to 3 s each on 4 vCPUs, summing to 48 s.", "Its runs, timed or not, include those on the perfect crystal, and the semilocal search for the defect's structures."]}}